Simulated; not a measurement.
{"formula": "C16H14CdN6", "space_group": "P2_1/c", "property": "band gap", "method": {"name": "HSE06, without phonons or spin–orbit coupling, but for the values that name the coupling", "program": "dft", "known_error": "In our tests on 150 semiconductors to which it gave 1 to 4 eV, HSE06 missed the measured gap by 0.3 eV on average, and was up to about 1 eV too narrow in ionic ones."}, "notes": ["HSE06's band edges were sought on its k-mesh, at points where the ground state's bands lie at or near their edges, and where its own levels pointed to a narrower gap. So a place that symmetry doesn't fix is usually taken from those bands, and is only rough.", "Coordinates of k are in the reciprocal axes of the conventional cell."], "structure": {"cell": {"a": 9.044, "b": 7.949, "c": 10.109, "beta": 91.12}, "sites": [["Cd", "2a", 0, 0, 0], ["C", "4e", 0.0493, 0.1902, 0.7107], ["C", "4e", 0.2104, 0.6651, 0.0881], ["C", "4e", 0.2212, 0.2389, 0.3491], ["C", "4e", 0.2221, 0.1284, 0.2441], ["C", "4e", 0.3204, 0.5439, 0.0864], ["C", "4e", 0.3284, 0.6747, 0.435], ["C", "4e", 0.4409, 0.564, 0.0034], ["C", "4e", 0.4429, 0.7104, 0.9263], ["N", "4e", 0.111, 0.1455, 0.8274], ["N", "4e", 0.1119, 0.1743, 0.1561], ["N", "4e", 0.2129, 0.6956, 0.5141], ["H", "4e", 0.0426, 0.623, 0.8343], ["H", "4e", 0.1158, 0.6494, 0.1512], ["H", "4e", 0.2887, 0.2426, 0.4381], ["H", "4e", 0.2911, 0.0199, 0.227], ["H", "4e", 0.3084, 0.0656, 0.6488], ["H", "4e", 0.3274, 0.561, 0.3756], ["H", "4e", 0.4682, 0.2369, 0.641]], "relaxed_in": "r²SCAN+rVV10", "starting_structure": "a measured one from the Crystallography Open Database"}, "values": {"band_gap_eV": 2.9, "gap_type": "direct", "valence_top_at": "near k = (0.5, 0.17, 0)", "conduction_bottom_at": "near k = (0.5, 0.17, 0)", "least_direct_gap_eV": 2.9, "band_gap_with_spin_orbit_eV": 2.9}, "ground_state": {"method": "r²SCAN+rVV10", "program": "dft", "energy_above_hull_meV_per_atom": 181, "band_gap_eV": 2.12, "magnetic_order": "none"}, "notes_on_the_results": {"notes": ["The valence bands are as high at the zone-boundary point k = (0.5, 0, 0), to within 0.01 eV.", "Spin–orbit coupling doesn't change the gap in r²SCAN on this structure, and so is taken not to change HSE06's."]}, "run_times": {"this_property": ["HSE06 single point with band energies (74 atoms, 18 k-points, bands at 8 k-points): 43 s on 32 vCPUs (AMD EPYC).", "r²SCAN single point, 2 runs (74 atoms): 11 s (18 k-points) and 19 s (54 k-points) on 16 vCPUs (AMD EPYC).", "r²SCAN single point with band energies, 3 runs (74 atoms, 18 k-points): from 19 s (bands at 25 k-points) to 30 s (bands at 60 k-points) on 16 vCPUs (AMD EPYC), summing to 71 s.", "r²SCAN+SOC single point with band energies (74 atoms, 18 k-points, with a search for the band edges over many further k-points): 29 s on 16 vCPUs (AMD EPYC).", "Together these used 58 vCPU-minutes.", "Of these, the runs added for a study of the band edges with spin–orbit coupling (methods run: r²SCAN, r²SCAN+SOC) used 35 vCPU-minutes.", "A calculation may also rest on runs that weren't added for it."]}}